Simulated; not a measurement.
{"formula": "YTiO3", "space_group": "Pnma", "property": "a calculation that gave no result", "of": "the optical frequencies, with the atoms that move in each", "method": {"name": "lattice dynamics at Γ, starting from the crystal as relaxed in rVV10", "program": "VASP 6.6.1", "in_general": "The harmonic frequencies at the zone centre of the primitive cell are calculated in the ground state's own method and magnetic order, for a metal or an insulator. They leave out the longitudinal shift, anharmonicity and the rest of the zone, so they can't show that a crystal is stable. Against 15 or more crystals' measurements, r²SCAN's and HSE06's highest frequency was typically 2 or 3% off, more if soft. Our DFT code gives the force constants, or VASP the forces on displaced atoms, from which our own scripts take them. The scripts impose the crystal's symmetry and the acoustic sum rule, and find the modes."}, "notes": ["Its times may leave out other runs that it had begun."], "structure": {"cell": {"a": 5.733, "b": 7.704, "c": 5.355}, "sites": [["Y", "4c", 0.0697, 0.25, 0.4774], ["Ti", "4a", 0, 0, 0], ["O", "4c", 0.4532, 0.25, 0.6217], ["O", "8d", 0.1974, 0.5579, 0.6898]], "relaxed_in": "rVV10", "starting_structure": "a measured one from the Crystallography Open Database"}, "notes_on_the_results": {"notes": ["It was stopped before it finished."]}, "run_times": {"this_calculation": ["VASP, rVV10 single point, 2 runs (spin-polarised): 14 min (20 atoms, 200 k-points) and 48 min (40 atoms, 100 k-points) on 32 vCPUs (Intel Xeon).", "VASP, rVV10 single point with band energies (20 atoms, 200 k-points, bands at 466 k-points, spin-polarised): 75 min on 32 vCPUs (AMD EPYC).", "VASP, rVV10 forces in one displaced cell for Γ phonons, unfinished (20 atoms, 392 k-points, spin-polarised): 4.0 h on 16 vCPUs (Intel Xeon).", "Together these used 137 vCPU-hours."]}}